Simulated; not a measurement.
{"formula": "SrAg2TeSe", "space_group": "P3m1", "property": "refractive index and optical absorption", "method": {"name": "r²SCAN+rVV10 by independent particles, moved to HSE06's gap, without excitons, local fields, phonons or spin–orbit coupling", "program": "dft", "known_error": "In our tests on 54 crystals with direct gaps over 1.2 eV, it missed the refractive index measured below the gap by 3% on average, while Abbe numbers were about a quarter too high, and absorption near the edge was often only half the measured."}, "notes": ["If p, d or f levels of Te form a band edge, spin–orbit coupling mixes them, which can shrink the spread between polarisations.", "The onsets share the error of HSE06's gap. In our tests on 80 compounds of Cu or Ag, HSE06 missed the measured gap by 0.35 eV on average, and was usually too narrow.", "The remaining notes are on the crystal's structure and ground state.", "r²SCAN+rVV10 puts Cu's and Ag's filled d levels too high, so such a compound's gap is typically 0.6 to 1.1 eV too narrow, and can close.", "With spin–orbit coupling a gap in r²SCAN+rVV10 is usually too narrow, so it needn't be nearer the real one than the gap without."], "caution": "Some of these results are doubtful; see the notes after them.", "values": {"refractive_index_at_long_wavelengths": 2.7, "electronic_permittivity": 7.29, "refractive_index_at_589_nm": 2.9, "refractive_index_at_589_nm_by_polarisation": {"across c": 2.89, "along c": 2.94}, "birefringence_at_long_wavelengths": 0.044, "birefringence_at_589_nm": 0.045, "abbe_number": null, "onset_of_direct_absorption_at_1_per_μm_eV": 1.32, "onset_above_band_gap_eV": 0.08, "onset_of_direct_absorption_at_10_per_μm_eV": 3.1, "direct_absorption_at_589_nm_per_μm": 4.9, "efficiency_of_an_ideal_solar_cell_0.5_μm_thick_by_direct_absorption_percent": 29.3}, "structure": {"cell": {"a": 4.533, "c": 7.465}, "sites": [["Ag", "1a", 0, 0, 0], ["Ag", "1b", "1/3", "2/3", 0.2314], ["Sr", "1c", "2/3", "1/3", 0.6442], ["Te", "1a", 0, 0, 0.3792], ["Se", "1b", "1/3", "2/3", 0.8646]], "relaxed_in": "r²SCAN+rVV10", "starting_structure": "a calculated one from the Open Quantum Materials Database"}, "ground_state": {"method": "r²SCAN+rVV10", "program": "dft", "energy_above_hull_meV_per_atom": 82, "magnetic_order": "none"}, "notes_on_the_results": {"notes": ["Every transition is moved up by 0.44 eV, which makes the least direct gap 1.23 eV, as in HSE06. That is also its band gap.", "The transition across r²SCAN+rVV10's least direct gap, at Γ, is allowed: its Kane energy 2|p|²/m is 2.47 eV, as a mean over polarisations (3.7 across c and 0.00 along c). That is summed over the 2 transitions within about 0.03 eV of the lowest.", "Some polarisation reaches 1 per μm at 1.27 eV, and at 1.57 eV all of them do, a spread of 0.30 eV. By axis, it is first reached at 1.27 eV across c and 1.57 eV along c.", "Up to 8 eV, the mean ε₂, smoothed by 0.1 eV, has peaks of 11 at 4.2 eV and 10 at 5.0 eV.", "Light of 589 nm lies above the direct gap, so the index there is the real part of a complex one, which we haven't tested and which can change fast with the wavelength. The mean index rises by 0.0812 from 656 to 486 nm, for an Abbe number of 23.5, which doesn't count, since the crystal absorbs at or near those wavelengths.", "Sunlight (AM1.5G) offers 38.4 mA/cm² above the band gap of 1.23 eV, of which a film 500 nm thick on a mirror, with no reflection at its front, absorbs 34.0. With only the radiative loss of a perfect absorber with that gap, a film's efficiency would be 29.3%.", "Spin–orbit coupling, which is left out, narrows the least direct gap by 0.23 eV, and may move the onsets by as much. The absorption at 589 nm could then be much stronger."]}, "run_times": {"this_property": ["HSE06 single point, 2 runs (5 atoms, 144 k-points): 23 to 35 s each on 16 vCPUs (Intel Xeon).", "r²SCAN+rVV10 single point with independent-particle optics (5 atoms, 288 k-points, 70 bands, k·p interpolation between the k-points): 70 s on 4 vCPUs (Intel Xeon).", "r²SCAN+rVV10 single point with independent-particle optics (5 atoms, 288 k-points, 1 k-point for the optics, 14 empty bands): 43 s on 4 vCPUs (Intel Xeon).", "Together these used 23 vCPU-minutes."]}}